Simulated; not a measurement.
{"material": "amorphous Zr₉₂La₈ oxide", "nominal_atomic_percent": {"La": 2.7, "O": 66.22, "Zr": 31.08}, "how_its_cells_were_made": "The learned potential PET-MAD-S 1.6 cooled 6 melts of about 100 atoms (starting temperature 3700 to 4200 K) at 82 to 760 K/ps, with its pressure corrected to DFT's, to 45% of their starting temperature, and then to 300 K in a few ps. VASP, in r²SCAN+rVV10 without spin, then relaxed each glass's atoms and volume at 0 K. Springs kept the hot anions from pairing. So fast a quench leaves more disorder than a real glass has, and the composition may really crystallise or unmix.", "cell": "Number 4 of 6. One cell's values scatter about the glass's.", "atoms_in_the_cell": {"La": 2, "O": 65, "Zr": 31}, "structure": {"method": "A learned potential's quench, last relaxed in r²SCAN+rVV10 by our DFT code.", "cubic_cell_side_angstrom": 10.793, "positions_angstrom": {"La": [[10.71, 3.44, 8.76], [5.76, 7.95, 3.44]], "O": [[2.44, 0.42, 9.9], [5.38, 6.9, 7.51], [7.4, 9.54, 2.99], [9.87, 1.48, 9.87], [10.61, 2.13, 2.85], [1.69, 10.09, 4.5], [7.76, 8.07, 0.58], [5.39, 1.05, 5.62], [1.87, 5.03, 4.89], [1.56, 7.05, 3.17], [4.17, 6.38, 4.96], [10.64, 7.59, 0.94], [5.49, 9.73, 0.03], [7.55, 6.07, 8.86], [3.87, 9.0, 8.01], [2.44, 6.23, 7.44], [2.51, 1.73, 4.08], [3.89, 7.17, 2.11], [10.11, 3.93, 5.55], [2.2, 3.14, 6.92], [7.46, 5.92, 5.62], [2.49, 1.36, 1.57], [3.14, 8.67, 10.58], [10.56, 4.84, 3.18], [8.12, 4.05, 3.66], [4.13, 3.91, 4.31], [4.37, 3.52, 9.18], [0.03, 1.38, 5.27], [4.17, 4.33, 1.52], [5.95, 2.76, 3.0], [4.69, 0.22, 2.9], [6.96, 3.26, 8.35], [0.67, 9.31, 8.25], [7.27, 3.01, 5.82], [6.15, 5.64, 3.04], [1.82, 5.81, 0.6], [9.45, 9.32, 10.1], [8.29, 0.71, 6.2], [10.1, 9.38, 5.83], [2.23, 9.68, 1.96], [7.28, 0.87, 9.11], [7.59, 2.48, 1.0], [6.76, 8.72, 8.66], [8.13, 0.09, 1.02], [10.77, 0.04, 1.04], [1.95, 3.31, 9.67], [4.94, 1.3, 8.42], [10.37, 3.62, 0.39], [6.27, 4.36, 10.62], [9.21, 7.73, 7.93], [9.37, 7.45, 3.53], [4.35, 9.06, 5.0], [4.41, 6.16, 9.8], [5.19, 4.35, 6.67], [4.99, 1.53, 0.76], [8.17, 1.06, 3.58], [2.83, 0.44, 6.71], [10.66, 6.03, 9.21], [8.66, 5.57, 0.9], [10.55, 6.68, 5.78], [0.74, 1.17, 8.07], [2.08, 3.87, 2.64], [1.69, 8.34, 6.14], [7.18, 8.75, 5.57], [10.22, 9.83, 3.31]], "Zr": [[3.8, 0.19, 4.93], [0.44, 7.35, 7.58], [3.28, 4.64, 10.56], [7.09, 4.47, 1.65], [6.14, 4.32, 4.73], [10.69, 5.36, 1.32], [1.1, 0.44, 2.89], [7.43, 9.95, 10.07], [0.43, 8.22, 4.41], [9.25, 5.65, 4.55], [0.99, 3.32, 4.31], [3.65, 7.82, 6.44], [6.6, 0.87, 2.33], [0.36, 10.69, 9.7], [8.97, 7.07, 9.92], [3.82, 2.57, 2.57], [2.12, 7.79, 1.26], [7.39, 7.45, 7.08], [9.58, 1.83, 1.03], [4.82, 8.17, 9.42], [8.93, 2.35, 4.92], [6.09, 2.36, 10.01], [5.84, 5.02, 8.56], [8.5, 10.02, 4.76], [3.18, 5.56, 3.25], [3.21, 4.7, 6.32], [0.87, 10.66, 6.46], [9.23, 9.06, 1.62], [3.6, 10.63, 0.68], [6.61, 1.56, 7.13], [2.96, 1.81, 8.38]]}}, "density": {"method": "The volume that VASP's r²SCAN+rVV10 gave after the learned potential's quench.", "known_error": "It was 4% from the measured density (root mean square) in 45 oxide glasses and dense films.", "g_per_cm3": 5.48}, "thermal_conductivity": {"method": "Calculated by the harmonic theory of Allen and Feldman, in r²SCAN+rVV10 without spin, by our plane-wave PAW DFT code. That relaxed the cell's atoms again at its volume, to 0.003 eV/Å, and found its force constants by perturbation theory, at 500 eV and Γ. They were interpolated to 4×4×4 wavevectors, with the long-ranged forces of the Born charges. A mode's diffusivity sums its couplings to the others by the heat flux, and we gave that sum's delta function a Gaussian's standard deviation of 1.1 meV, which is four spacings of the lower half of the modes. The modes have Bose–Einstein statistics, and the structure is frozen at every temperature. Anharmonicity, the long free paths of sound waves, any electrons' heat and a film's interfaces are left out.", "known_error": "It usually reads low, and it failed its check on films. For about 55 bulk oxide glasses at room temperature, it gave a median 0.8 of the measured value, and 0.65 to 1.1 for eight in ten. About a quarter of those were measured as diffusivities, which we multiplied by our own heat capacities. For 19 oxide and nitride films the median was 0.8 too, but that range was 0.5 to 1.6, and it predicted the changes between one laboratory's films no better than assuming none. In–Zn and In–Ga–Zn oxides read 0.45 to 0.75, and no oxide of Hf or Zr could be checked. Other temperatures are nearly unchecked, and the cold values can be much lower still, as Si₃N₄'s was at 100 K.", "at_300_k_w_per_m_k": 1.01, "along_x_y_and_z_at_300_k_w_per_m_k": [0.958, 1.03, 1.03], "by_temperature_w_per_m_k": {"100 K": 0.483, "150 K": 0.689, "200 K": 0.835, "250 K": 0.936, "300 K": 1.01, "400 K": 1.09, "500 K": 1.14, "600 K": 1.17}}, "dielectric_response": {"method": "Perturbation theory in r²SCAN+rVV10 by our DFT code, on a shifted 2×2×2 mesh, with the ions' part from the harmonic modes at Γ. One soft mode can dominate that part in a cell.", "known_error": "These weren't themselves checked against measurements. In 356 oxide cells both constants were a median 2% above those of a method in VASP, whose static constant erred by about 25% against measured oxides. That one was 1.6 to 1.8 times too high for five of nine films with much La or Zr, and only 0.4 to 0.6 of the four highest measured constants, those of Nb₂O₅, SrTa₂O₆, LaLuO₃ and a bismuth borate.", "electronic_dielectric_constant": 4.66, "static_dielectric_constant": 24.8, "mean_born_charges_e": {"La": 4.39, "O": -2.58, "Zr": 5.12}}, "notes_on_the_results": {"remarks": ["4 of the 6 melts showed Bragg peaks at first, and ended amorphous only when cooled again, faster."]}, "run_times": ["r²SCAN+rVV10 relaxation, perturbation theory with a field and Allen–Feldman sums in our DFT code (98 atoms): 562 s on 16 vCPUs (AMD EPYC)."]}